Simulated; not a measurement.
{"series": "on amorphous Ta₂O₅ with 4.7 OH per nm²: TiL₄ binds at O–H and loses L as HL", "what_changes": "the ligand L", "about": "These values are gathered from the members' own records, and the series may have further members that aren't given here. A pair of members is compared in the methods that have both. The methods disagree on it if two put it in opposite orders, each by more than any stated margin, and it's otherwise too close to tell if one is within that margin. Signs are counted likewise. A percentage is null where the mean size is within the margin. Agreement between methods doesn't show that they're right.", "quantities": [{"quantity": "the barrier from the lowest earlier minimum on the surface to the saddle, in eV", "methods_and_checks": ["Plane-wave PAW DFT on slabs in the DFT code, with no zero-point terms. A learned potential proposed the structures, r²SCAN+rVV10 converged them, and any other method is a single point on those. This sort of step missed our check against measurements. Against 4 measured apparent activation energies, of silanes with silica's OH and of water with Al–CH₃, with zero-point terms added, r²SCAN+rVV10 was off by 0.27 eV on average (31% of their mean size), and too low in 2. On the same structures the error was 0.26 eV (30%) in HSE06-D3(BJ), 0.28 eV (33%) in rev-vdW-DF2, 0.48 eV (56%) in RPBE. Of 5 differences over 0.3 eV between those cases, r²SCAN+rVV10 had the right sign in 3, and was off by 0.45 eV (55%) on average. One reference was measured in supercritical CO₂, and one is our slope through two measured rates. No barrier of a metal precursor, or on a nitride, was checked. As a rough test of energies, one molecule's ligand exchanges in r²SCAN+rVV10 released this share of a whole cycle's measured heat, which includes the film's condensation: 72% for Al₂O₃. RPBE has no dispersion term, so can put a state that dispersion binds, as it does a large adsorbed molecule, far too high. The methods' agreement is therefore also counted without it."], "members": [{"member": "Cl", "note": "Its own record lists a doubt. It lies at whichever site of one amorphous patch its own search chose, so a difference from another member can be that of their sites.", "r²SCAN+rVV10": 0.63, "HSE06-D3(BJ)": 0.64, "rev-vdW-DF2": 0.55, "RPBE": 0.25, "ωB97M-V": 0.67}, {"member": "NMe₂", "note": "A path with no barrier was found."}, {"member": "OiPr", "note": "Its own record lists a doubt. Its largest rise ends at a product far above its lowest. It lies at whichever site of one amorphous patch its own search chose, so a difference from another member can be that of their sites.", "r²SCAN+rVV10": 0.62, "HSE06-D3(BJ)": 0.64, "rev-vdW-DF2": 0.56, "RPBE": 0.61, "ωB97M-V": 0.73}], "agreement": {"margin": 0.03, "all methods but RPBE": {"on_each_member's_sign": {"agree": 2, "disagree": 0}, "on_each_pair's_order": {"agree": 0, "disagree": 0, "too_close_to_tell": 1}}, "all methods": {"on_each_member's_sign": {"agree": 2, "disagree": 0}, "on_each_pair's_order": {"agree": 0, "disagree": 0, "too_close_to_tell": 1}}, "HSE06-D3(BJ) against r²SCAN+rVV10": {"on_each_member's_sign": {"agree": 2, "disagree": 0}, "on_each_pair's_order": {"agree": 0, "disagree": 0, "too_close_to_tell": 1}, "mean_difference": 0.015, "mean_absolute_difference_as_percent_of_the_mean_size": 2.4, "mean_absolute_difference_in_changes_between_members_as_percent_of_their_mean_size": null}, "rev-vdW-DF2 against r²SCAN+rVV10": {"on_each_member's_sign": {"agree": 2, "disagree": 0}, "on_each_pair's_order": {"agree": 0, "disagree": 0, "too_close_to_tell": 1}, "mean_difference": -0.07, "mean_absolute_difference_as_percent_of_the_mean_size": 11.2, "mean_absolute_difference_in_changes_between_members_as_percent_of_their_mean_size": null}, "ωB97M-V against r²SCAN+rVV10": {"on_each_member's_sign": {"agree": 2, "disagree": 0}, "on_each_pair's_order": {"agree": 0, "disagree": 0, "too_close_to_tell": 1}, "mean_difference": 0.075, "mean_absolute_difference_as_percent_of_the_mean_size": 12.0, "mean_absolute_difference_in_changes_between_members_as_percent_of_their_mean_size": null}, "RPBE against r²SCAN+rVV10": {"on_each_member's_sign": {"agree": 2, "disagree": 0}, "on_each_pair's_order": {"agree": 0, "disagree": 0, "too_close_to_tell": 1}, "mean_difference": -0.195, "mean_absolute_difference_as_percent_of_the_mean_size": 31.2, "mean_absolute_difference_in_changes_between_members_as_percent_of_their_mean_size": null}}}, {"quantity": "the largest rise on the whole way from the reactants to the products, any desorption included, in eV", "methods_and_checks": ["Plane-wave PAW DFT on slabs in the DFT code, with no zero-point terms. A learned potential proposed the structures, r²SCAN+rVV10 converged them, and any other method is a single point on those. This sort of step missed our check against measurements. Against 4 measured apparent activation energies, of silanes with silica's OH and of water with Al–CH₃, with zero-point terms added, r²SCAN+rVV10 was off by 0.27 eV on average (31% of their mean size), and too low in 2. On the same structures the error was 0.26 eV (30%) in HSE06-D3(BJ), 0.28 eV (33%) in rev-vdW-DF2, 0.48 eV (56%) in RPBE. Of 5 differences over 0.3 eV between those cases, r²SCAN+rVV10 had the right sign in 3, and was off by 0.45 eV (55%) on average. One reference was measured in supercritical CO₂, and one is our slope through two measured rates. No barrier of a metal precursor, or on a nitride, was checked. As a rough test of energies, one molecule's ligand exchanges in r²SCAN+rVV10 released this share of a whole cycle's measured heat, which includes the film's condensation: 72% for Al₂O₃. RPBE has no dispersion term, so can put a state that dispersion binds, as it does a large adsorbed molecule, far too high. The methods' agreement is therefore also counted without it."], "members": [{"member": "Cl", "note": "Its own record lists a doubt. It lies at whichever site of one amorphous patch its own search chose, so a difference from another member can be that of their sites.", "r²SCAN+rVV10": 0.63, "HSE06-D3(BJ)": 0.64, "rev-vdW-DF2": 0.55, "RPBE": 0.36, "ωB97M-V": 0.67}, {"member": "NMe₂", "note": "A path with no barrier was found. The rise from the adsorbed complex is unknown."}, {"member": "OiPr", "note": "Its own record lists a doubt. Its largest rise ends at a product far above its lowest. It lies at whichever site of one amorphous patch its own search chose, so a difference from another member can be that of their sites.", "r²SCAN+rVV10": 1.31, "HSE06-D3(BJ)": 1.23, "rev-vdW-DF2": 1.12, "RPBE": 0.66, "ωB97M-V": 1.32}], "agreement": {"margin": 0.03, "all methods but RPBE": {"on_each_member's_sign": {"agree": 2, "disagree": 0}, "on_each_pair's_order": {"agree": 1, "disagree": 0}}, "all methods": {"on_each_member's_sign": {"agree": 2, "disagree": 0}, "on_each_pair's_order": {"agree": 1, "disagree": 0}}, "HSE06-D3(BJ) against r²SCAN+rVV10": {"on_each_member's_sign": {"agree": 2, "disagree": 0}, "on_each_pair's_order": {"agree": 1, "disagree": 0}, "mean_difference": -0.035, "mean_absolute_difference_as_percent_of_the_mean_size": 4.6, "mean_absolute_difference_in_changes_between_members_as_percent_of_their_mean_size": 13.2}, "rev-vdW-DF2 against r²SCAN+rVV10": {"on_each_member's_sign": {"agree": 2, "disagree": 0}, "on_each_pair's_order": {"agree": 1, "disagree": 0}, "mean_difference": -0.135, "mean_absolute_difference_as_percent_of_the_mean_size": 13.9, "mean_absolute_difference_in_changes_between_members_as_percent_of_their_mean_size": 16.2}, "ωB97M-V against r²SCAN+rVV10": {"on_each_member's_sign": {"agree": 2, "disagree": 0}, "on_each_pair's_order": {"agree": 1, "disagree": 0}, "mean_difference": 0.025, "mean_absolute_difference_as_percent_of_the_mean_size": 2.6, "mean_absolute_difference_in_changes_between_members_as_percent_of_their_mean_size": 4.4}, "RPBE against r²SCAN+rVV10": {"on_each_member's_sign": {"agree": 2, "disagree": 0}, "on_each_pair's_order": {"agree": 1, "disagree": 0}, "mean_difference": -0.46, "mean_absolute_difference_as_percent_of_the_mean_size": 47.4, "mean_absolute_difference_in_changes_between_members_as_percent_of_their_mean_size": 55.9}}}, {"quantity": "the saddle's energy from the gas, in eV"}, {"quantity": "the adsorption energy, in eV", "methods_and_checks": ["Plane-wave PAW DFT on slabs in the DFT code, with no zero-point terms. A learned potential proposed the structures, r²SCAN+rVV10 converged them, and any other method is a single point on those. This sort of step missed our check against measurements. Against 4 measured apparent activation energies, of silanes with silica's OH and of water with Al–CH₃, with zero-point terms added, r²SCAN+rVV10 was off by 0.27 eV on average (31% of their mean size), and too low in 2. On the same structures the error was 0.26 eV (30%) in HSE06-D3(BJ), 0.28 eV (33%) in rev-vdW-DF2, 0.48 eV (56%) in RPBE. Of 5 differences over 0.3 eV between those cases, r²SCAN+rVV10 had the right sign in 3, and was off by 0.45 eV (55%) on average. One reference was measured in supercritical CO₂, and one is our slope through two measured rates. No barrier of a metal precursor, or on a nitride, was checked. As a rough test of energies, one molecule's ligand exchanges in r²SCAN+rVV10 released this share of a whole cycle's measured heat, which includes the film's condensation: 72% for Al₂O₃. RPBE has no dispersion term, so can put a state that dispersion binds, as it does a large adsorbed molecule, far too high. The methods' agreement is therefore also counted without it."], "members": [{"member": "Cl", "note": "Its own record lists a doubt. It lies at whichever site of one amorphous patch its own search chose, so a difference from another member can be that of their sites.", "r²SCAN+rVV10": -1.23, "HSE06-D3(BJ)": -1.39, "rev-vdW-DF2": -0.99, "RPBE": 0.11, "ωB97M-V": -1.19}, {"member": "NMe₂", "note": "It lies at whichever site of one amorphous patch its own search chose, so a difference from another member can be that of their sites.", "r²SCAN+rVV10": -1.4, "HSE06-D3(BJ)": -1.51, "rev-vdW-DF2": -1.04, "RPBE": 1.47, "ωB97M-V": -1.45}, {"member": "OiPr", "note": "Its own record lists a doubt. Its largest rise ends at a product far above its lowest. It lies at whichever site of one amorphous patch its own search chose, so a difference from another member can be that of their sites.", "r²SCAN+rVV10": -2.32, "HSE06-D3(BJ)": -2.37, "rev-vdW-DF2": -1.95, "RPBE": 0.05, "ωB97M-V": -2.41}], "agreement": {"margin": 0.03, "all methods but RPBE": {"on_each_member's_sign": {"agree": 3, "disagree": 0}, "on_each_pair's_order": {"agree": 3, "disagree": 0}}, "all methods": {"on_each_member's_sign": {"agree": 0, "disagree": 3}, "on_each_pair's_order": {"agree": 2, "disagree": 1}}, "HSE06-D3(BJ) against r²SCAN+rVV10": {"on_each_member's_sign": {"agree": 3, "disagree": 0}, "on_each_pair's_order": {"agree": 3, "disagree": 0}, "mean_difference": -0.107, "mean_absolute_difference_as_percent_of_the_mean_size": 6.5, "mean_absolute_difference_in_changes_between_members_as_percent_of_their_mean_size": 10.1}, "rev-vdW-DF2 against r²SCAN+rVV10": {"on_each_member's_sign": {"agree": 3, "disagree": 0}, "on_each_pair's_order": {"agree": 3, "disagree": 0}, "mean_difference": 0.323, "mean_absolute_difference_as_percent_of_the_mean_size": 19.6, "mean_absolute_difference_in_changes_between_members_as_percent_of_their_mean_size": 11.9}, "ωB97M-V against r²SCAN+rVV10": {"on_each_member's_sign": {"agree": 3, "disagree": 0}, "on_each_pair's_order": {"agree": 3, "disagree": 0}, "mean_difference": -0.0333, "mean_absolute_difference_as_percent_of_the_mean_size": 3.6, "mean_absolute_difference_in_changes_between_members_as_percent_of_their_mean_size": 11.9}, "RPBE against r²SCAN+rVV10": {"on_each_member's_sign": {"agree": 0, "disagree": 3}, "on_each_pair's_order": {"agree": 2, "disagree": 1}, "mean_difference": 2.19, "mean_absolute_difference_as_percent_of_the_mean_size": 132.9, "mean_absolute_difference_in_changes_between_members_as_percent_of_their_mean_size": 140.4}}}, {"quantity": "the reaction energy, in eV", "methods_and_checks": ["Plane-wave PAW DFT on slabs in the DFT code, with no zero-point terms. A learned potential proposed the structures, r²SCAN+rVV10 converged them, and any other method is a single point on those. This sort of step missed our check against measurements. Against 4 measured apparent activation energies, of silanes with silica's OH and of water with Al–CH₃, with zero-point terms added, r²SCAN+rVV10 was off by 0.27 eV on average (31% of their mean size), and too low in 2. On the same structures the error was 0.26 eV (30%) in HSE06-D3(BJ), 0.28 eV (33%) in rev-vdW-DF2, 0.48 eV (56%) in RPBE. Of 5 differences over 0.3 eV between those cases, r²SCAN+rVV10 had the right sign in 3, and was off by 0.45 eV (55%) on average. One reference was measured in supercritical CO₂, and one is our slope through two measured rates. No barrier of a metal precursor, or on a nitride, was checked. As a rough test of energies, one molecule's ligand exchanges in r²SCAN+rVV10 released this share of a whole cycle's measured heat, which includes the film's condensation: 72% for Al₂O₃. RPBE has no dispersion term, so can put a state that dispersion binds, as it does a large adsorbed molecule, far too high. The methods' agreement is therefore also counted without it."], "members": [{"member": "Cl", "note": "Its own record lists a doubt. In RPBE another of its products lies lower. It lies at whichever site of one amorphous patch its own search chose, so a difference from another member can be that of their sites.", "r²SCAN+rVV10": -0.94, "HSE06-D3(BJ)": -1.08, "rev-vdW-DF2": -0.76, "RPBE": 0.25, "ωB97M-V": -0.99}, {"member": "NMe₂", "note": "In RPBE another of its products lies lower. It lies at whichever site of one amorphous patch its own search chose, so a difference from another member can be that of their sites.", "r²SCAN+rVV10": -1.94, "HSE06-D3(BJ)": -1.93, "rev-vdW-DF2": -1.62, "RPBE": -0.08, "ωB97M-V": -1.9}, {"member": "OiPr", "note": "Its own record lists a doubt. In RPBE another of its products lies lower. Its largest rise ends at a product far above its lowest. It lies at whichever site of one amorphous patch its own search chose, so a difference from another member can be that of their sites.", "r²SCAN+rVV10": -1.66, "HSE06-D3(BJ)": -1.7, "rev-vdW-DF2": -1.35, "RPBE": 0.23, "ωB97M-V": -1.64}], "agreement": {"margin": 0.03, "all methods but RPBE": {"on_each_member's_sign": {"agree": 3, "disagree": 0}, "on_each_pair's_order": {"agree": 3, "disagree": 0}}, "all methods": {"on_each_member's_sign": {"agree": 1, "disagree": 2}, "on_each_pair's_order": {"agree": 2, "disagree": 0, "too_close_to_tell": 1}}, "HSE06-D3(BJ) against r²SCAN+rVV10": {"on_each_member's_sign": {"agree": 3, "disagree": 0}, "on_each_pair's_order": {"agree": 3, "disagree": 0}, "mean_difference": -0.0567, "mean_absolute_difference_as_percent_of_the_mean_size": 4.2, "mean_absolute_difference_in_changes_between_members_as_percent_of_their_mean_size": 15.0}, "rev-vdW-DF2 against r²SCAN+rVV10": {"on_each_member's_sign": {"agree": 3, "disagree": 0}, "on_each_pair's_order": {"agree": 3, "disagree": 0}, "mean_difference": 0.27, "mean_absolute_difference_as_percent_of_the_mean_size": 17.8, "mean_absolute_difference_in_changes_between_members_as_percent_of_their_mean_size": 14.0}, "ωB97M-V against r²SCAN+rVV10": {"on_each_member's_sign": {"agree": 3, "disagree": 0}, "on_each_pair's_order": {"agree": 3, "disagree": 0}, "mean_difference": 0.00333, "mean_absolute_difference_as_percent_of_the_mean_size": 2.4, "mean_absolute_difference_in_changes_between_members_as_percent_of_their_mean_size": 9.0}, "RPBE against r²SCAN+rVV10": {"on_each_member's_sign": {"agree": 1, "disagree": 2}, "on_each_pair's_order": {"agree": 2, "disagree": 0, "too_close_to_tell": 1}, "mean_difference": 1.65, "mean_absolute_difference_as_percent_of_the_mean_size": 108.8, "mean_absolute_difference_in_changes_between_members_as_percent_of_their_mean_size": 70.0}}}]}